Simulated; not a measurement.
{"fragment": "SiH2N(C(CH3)(NCH(CH3)2))(CH(CH3)2)", "formula": "SiC8H19N2", "face": "CoSi₂(110)", "about": "Part of a network of reactions for the thermal atomic layer deposition of CoSi2 on itself. The slab was cut from the crystal at rev-vdW-DF2's lattice (a = 5.349 Å), and is 7.6 Å thick, with its lowest 60% of atoms held and Co and Si outermost. In rev-vdW-DF2 its surface energy is 16% above that of the lowest face that was tried, (111), at chemical potentials midway between those of the film's equilibria with its two neighbouring solids. In rev-vdW-DF2's tests of this slab with Cl, CO and an adatom, a finer k-mesh than the energies' moved an energy of adsorption by up to 0.03 eV (1.8%), a wider cell (where the site was the same) by 0.02 eV (1.3%), and more held layers by 0.03 eV (1.8%), where the percentages are of those energies' mean size.", "method": "Plane-wave PAW DFT. rev-vdW-DF2 made the structures and vibrations, from starts that learned potentials proposed, and r²SCAN+rVV10, optB88-vdW and RPBE are single points on those structures. optB88-vdW is close kin to rev-vdW-DF2, so their agreement shows little, and RPBE has no dispersion, so it binds large fragments too weakly. A star marks what is adsorbed. Each fragment is alone in its cell on a clean face, where a film that grows is crowded and rough. Energies are electronic, with no zero-point energy unless they say so. The slab is Co40Si80, with its lowest 72 atoms held, in a cell of 1.62 nm² by 27.5 Å, with a dipole correction. Its k-mesh is 2×2 shifted for structures and 2×2 shifted for energies, which are extrapolated from a Gaussian smearing of 0.2 eV. Each energy had a search for lower electronic states. rev-vdW-DF2's also tested for a magnet, and the other methods have spin only where it found one. Free molecules and solids were relaxed in rev-vdW-DF2 too, in cells and meshes of their own, and each method has one cutoff for them and the slab. Atoms count as bonded within 1.22 times the sum of their covalent radii plus 0.1 Å, and hollows of different stacking aren't told apart. Wavenumbers are with the slab held still, so by the reduced mass the stretch of a bond to one of its atoms is too low, by up to about half where that atom is much the lighter.", "search": "The learned potential PET-MAD relaxed 112 starts, which were made by docking it at random sites. It then tried 96 changes to the lowest. Another learned potential relaxed 144 more starts. DFT relaxed 4 of the proposed structures.", "known_errors": ["Against 9 binding energies of H, O and small molecules on Ru, Rh and Ir, derived from measurements, the mean absolute error was 0.33 eV (29% of the mean size) in rev-vdW-DF2, 0.49 (43%) in r²SCAN+rVV10, 0.33 (29%) in optB88-vdW and 0.29 (25%) in RPBE. In rev-vdW-DF2, all of them were too strong. RPBE's error is mostly that of NH₃ and two alkanes, which it binds too weakly or not at all. In rev-vdW-DF2, 7 differences between them of over 0.2 eV (0.61 on average) were 25% off, and 100% had the right sign. So rev-vdW-DF2 missed our pass mark (0.2 eV and 25%, with differences under 50% off and 85% right in sign). Trends between faces are barely tested. No measured case had a halogen, a precursor or a large ligand, or was on Mo or a compound.", "A random 75 early fragments were searched again, about three times as hard and from another seed. In rev-vdW-DF2 that found a state over 0.1 eV lower (3% of a mean formation energy) in 6 of them, by at most 0.8 eV. The larger ones among them had had about 50 to 65 starts on PET-MAD, where later ones have 112."], "first_starts_that_became_something_else_on_PET-MAD": {"[CH3][CH]([CH3])[N]1[SiH]2[N]([CH]([CH3])[CH3])[C]12[CH3]* + H*": 10, "SiHN(C(CH3)(NCH(CH3)2))(CH(CH3)2)* + H*": 4, "[CH3][CH]([CH3])[N]1[SiH2]2[N]([CH]([CH3])[CH3])[C]12[CH3]*": 2, "SiH2N(C(CH2)(NCH(CH3)2))(CH(CH3)2)* + H*": 1, "others": 6}, "formation_energy_eV": {"reaction": "8 CH4(g) + 2 NH3(g) + SiH4(g) → SiH2N(C(CH3)(NCH(CH3)2))(CH(CH3)2)* + 11.5 H2(g)", "rev-vdW-DF2": 4.52, "r²SCAN+rVV10": 5.09, "optB88-vdW": 4.41, "RPBE": 8.45, "range": "4.04 eV, 72% of their mean size (0.68 eV without RPBE)", "signs": "agree"}, "in_rev-vdW-DF2": {"bonded": "N to 1 Co and 1 Si; Si to 1 Co and 2 Si", "bonds_to_the_slab_Å": {"N6–Si(s)": [1.93], "N6–Co(s)": [2.12], "Si18–Co(s)": [2.23], "Si18–Si(s)": [2.9, 2.9]}, "own_bonds_Å": {"C1–C5": 1.51, "C5–N6": 1.42, "N6–C7": 1.52, "C7–C9": 1.53, "C7–C13": 1.53, "C5–N17": 1.32, "N17–Si18": 1.89, "Si18–H19": 1.5, "Si18–H20": 1.49, "N17–C21": 1.5, "C21–C23": 1.53, "C21–C27": 1.53}, "bader_charge_e": -0.17, "bader_charges_e": {"C1": 0.02, "C5": 0.91, "N6": -1.28, "C7": 0.28, "C9": 0.01, "C13": 0.01, "N17": -1.34, "Si18": 1.98, "C21": 0.32, "C23": 0.01, "C27": 0.02}, "work_function_eV": {"clean": 5.1, "with_it": 3.92}, "d_band_centre_of_the_bonded_atoms_when_clean_eV": -1.15, "largest_move_of_a_slab_atom_Å": 0.22, "wavenumbers_cm-1": "38 66 69 85 92 119 137 162 176 194 213 221 239 246 272 283 300 322 332 356 380 392 400 438 468 505 512 539 583 661 725 777 798 838 861 887 901 903 918 930 941 948 998 1017 1086 1106 1114 1116 1140 1154 1220 1287 1302 1342 1345 1349 1350 1357 1368 1370 1406 1419 1425 1425 1431 1436 1441 1444 1454 1457 1472 2121 2148 2890 2929 2931 2937 2946 2949 2992 2996 3004 3011 3011 3014 3015 3016 3030 3042 3082", "poses_and_their_eV_above_it_on_the_structures_mesh": [["N to 1 Co and 1 Si; Si to 1 Co and 2 Si", 0.0], ["N to 2 Si; Si to 1 Co", 0.12], ["N to 1 Co and 1 Si; Si to 1 Co and 1 Si", 0.22], ["N to 1 Co and 1 Si; Si to 1 Co and 1 Si; H to 1 Co", 0.46]], "structure_Å": "C1 0.00 0.00 3.23; H2 0.76 0.62 2.75; H3 -0.97 0.50 3.06; H4 0.19 -0.04 4.32; C5 -0.01 -1.38 2.63; N6 0.98 -1.70 1.67; C7 2.38 -1.86 2.24; H8 3.00 -2.02 1.35; C9 2.49 -3.10 3.13; H10 2.24 -4.02 2.59; H11 1.83 -3.02 4.01; H12 3.53 -3.19 3.48; C13 2.96 -0.65 2.99; H14 2.53 -0.54 4.00; H15 2.84 0.29 2.45; H16 4.04 -0.83 3.11; N17 -0.89 -2.29 3.00; Si18 -1.03 -3.95 2.11; H19 -2.07 -4.60 2.97; H20 0.24 -4.60 2.54; C21 -1.93 -1.95 4.02; H22 -1.78 -0.90 4.31; C23 -3.35 -2.06 3.48; H24 -4.05 -1.71 4.25; H25 -3.49 -1.44 2.58; H26 -3.62 -3.10 3.22; C27 -1.69 -2.81 5.27; H28 -0.67 -2.68 5.65; H29 -1.85 -3.88 5.06; H30 -2.40 -2.51 6.05; Co(s) 0.64 -0.31 0.10; Si(s) 0.50 -2.62 0.04; Co(s) -1.55 -3.48 0.00; Si(s) -1.59 -5.81 -0.05"}, "run_times": ["a search for a fragment's poses with the learned potential PET-MAD (150 atoms): 1,708 s on 16 vCPUs (AMD EPYC).", "relaxations with a learned potential, and not DFT (150 atoms): 32 s on one shared H100.", "rev-vdW-DF2 relaxation of a slab, 5 runs (120 to 150 atoms): 55 to 682 s each on 16 vCPUs (AMD EPYC, Intel Xeon).", "rev-vdW-DF2 single point on a slab, with a search for lower electronic states, 3 runs (120 to 150 atoms): 70 to 439 s each on 16 vCPUs (AMD EPYC, Intel Xeon).", "r²SCAN+rVV10 single point on a slab, with a search for lower electronic states, 2 runs (120 to 150 atoms): 239 to 284 s each on 16 vCPUs (AMD EPYC, Intel Xeon).", "optB88-vdW single point on a slab, with a search for lower electronic states, 2 runs (120 to 150 atoms): 33 to 105 s each on 16 vCPUs (AMD EPYC, Intel Xeon).", "RPBE single point on a slab, with a search for lower electronic states, 2 runs (120 to 150 atoms): 49 to 86 s each on 16 vCPUs (AMD EPYC).", "rev-vdW-DF2 force constants of an adsorbate by finite differences in the DFT code, 5 runs (150 atoms): 871 to 1,799 s each on 16 vCPUs (AMD EPYC)."]}